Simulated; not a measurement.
{"material": "amorphous Ba₀.₈Nb₀.₂O₁.₁₁N₀.₁₂ on 4H-SiC", "family": "amorphous insulators on GaN and silicon carbide", "design": {"channel": "4H-SiC", "host": "Ba", "guest": "Nb", "share": 0.2, "nitrogen": 0.1}, "what": "one periodic stack of amorphous Ba₀.₈Nb₀.₂O₁.₁₁N₀.₁₂ and 4H-SiC(0001), with two interfaces", "formula": "Ba32Nb8C120H24N6O55Si120", "method": "Quenched from the melt with the learned potential PET-MAD, and partly relaxed in r²SCAN with the channel's inner planes held. The barriers use this stack's line-up, HSE06 edges for the channel, and dielectric-dependent PBE0 edges for the vibrating glass. The channel is two mirrored halves, whose backs are capped with hydrogen and face each other across a gap.", "check_against_measurements": {"summary": "Barriers for holes were compared with 18 photoemission values from three groups, mostly of simple oxides on GaN. A change of insulator within one group's values was 0.63 eV off, against 1.03 eV for predicting no change, but among the metal oxides alone it was hardly better than predicting no change. Barriers for electrons failed the same check (1.6 eV off, no better than no change), and oxynitrides, the interface's own dipole and the other properties are unchecked.", "properties": {"barrier for holes": {"bar": "missed, with an error in a change of 0.63 eV, where 0.5 was allowed and predicting no change gives 1.03", "least_change_taken_as_resolved": "0.65 eV"}}, "failed": {"barrier for electrons": "an error in a change of 1.63 eV, against a bar of 0.50 and 1.60 for predicting no change"}}, "known_limit": "Against 12 measured cases on GaN and SiC, ten of this method's conduction edges were within about 0.8 eV, as often high as low. MgO's was about 3 eV too low, and that of an oxide of Al and Ti 1.5 eV too high. So a change in the barrier for electrons between insulators was no better than predicting none.", "caveats": ["By our own rule, a cell is partly crystallised if its cations' strongest Bragg peak is over half a perfect crystal's. Glassy ones have 0.15 to 0.4 of it, and some lie between.", "The hybrid's gaps of these glasses can miss those of real films by about 2 eV either way. Silica's is 9.9 eV against a measured 8.9 (Afanas'ev and Stesmans, 2000), and MgO's barriers on GaN are 2.3 eV for holes and 0.1 for electrons, against a measured 1.2 and 2.8 (Supardan and colleagues, 2019)."], "quench_ps": 13.8, "partly_crystallised": false, "strongest_bragg_peak_of_the_cations": 0.282, "barriers_ev": {"electrons": 0.043, "holes": 1.136}, "r2scan_gap_at_one_k_point_ev": 1.552, "largest_force_left_ev_angstrom": 0.296, "structure_from_learned_potential": {"lattice_angstrom": [[9.228, 5.328, 0.0], [-9.228, 5.328, 0.0], [0.0, 0.0, 52.988]], "sites_fractional": [["Si", 0.0015, 0.5011, 0.521], ["Si", 0.1645, 0.837, 0.5192], ["Si", 0.9997, 0.0017, 0.518], ["Si", 0.1745, 0.3384, 0.518], ["Si", 0.3385, 0.667, 0.5185], ["Si", 0.3333, 0.1668, 0.5086], ["Si", 0.5014, 0.5063, 0.519], ["Si", 0.6672, 0.8353, 0.5063], ["Si", 0.5012, 0.0012, 0.5198], ["Si", 0.6654, 0.3306, 0.5196], ["Si", 0.8363, 0.673, 0.5201], ["Si", 0.8266, 0.1634, 0.5189], ["C", 0.1687, 0.6692, 0.5074], ["C", 0.3344, 0.9991, 0.5057], ["C", 0.1656, 0.167, 0.5048], ["C", 0.3371, 0.5034, 0.505], ["C", 0.4999, 0.8365, 0.5049], ["C", 0.5009, 0.3369, 0.506], ["C", 0.6686, 0.6675, 0.5052], ["C", 0.8353, 0.0031, 0.5046], ["C", 0.664, 0.1663, 0.5059], ["C", 0.8331, 0.5017, 0.5078], ["C", 0.0, 0.8357, 0.5059], ["C", 0.9999, 0.3324, 0.5074], ["Si", 0.1657, 0.6659, 0.471], ["Si", 0.3335, 0.9987, 0.4694], ["Si", 0.1656, 0.1666, 0.4689], ["Si", 0.3334, 0.5006, 0.47], ["Si", 0.4984, 0.834, 0.4689], ["Si", 0.5011, 0.3349, 0.4695], ["Si", 0.6671, 0.6651, 0.469], ["Si", 0.8351, 0.0021, 0.4687], ["Si", 0.6666, 0.1672, 0.4704], ["Si", 0.8344, 0.5004, 0.4712], ["Si", 0.9999, 0.8328, 0.4703], ["Si", 0.9997, 0.3343, 0.471], ["C", 0.1667, 0.5, 0.4579], ["C", 0.3333, 0.8333, 0.4579], ["C", 0.1667, 1.0, 0.4579], ["C", 0.3333, 0.3333, 0.4579], ["C", 0.5, 0.6667, 0.4579], ["C", 0.5, 0.1667, 0.4579], ["C", 0.6667, 0.5, 0.4579], ["C", 0.8333, 0.8333, 0.4579], ["C", 0.6667, 1.0, 0.4579], ["C", 0.8333, 0.3333, 0.4579], ["C", 0.0, 0.6667, 0.4579], ["C", 0.0, 0.1667, 0.4579], ["Si", 0.1667, 0.5, 0.4221], ["Si", 0.3333, 0.8333, 0.4221], ["Si", 0.1667, 1.0, 0.4221], ["Si", 0.3333, 0.3333, 0.4221], ["Si", 0.5, 0.6667, 0.4221], ["Si", 0.5, 0.1667, 0.4221], ["Si", 0.6667, 0.5, 0.4221], ["Si", 0.8333, 0.8333, 0.4221], ["Si", 0.6667, 1.0, 0.4221], ["Si", 0.8333, 0.3333, 0.4221], ["Si", 0.0, 0.6667, 0.4221], ["Si", 0.0, 0.1667, 0.4221], ["C", 0.1667, 0.6667, 0.4102], ["C", 0.3333, 0.0, 0.4102], ["C", 0.1667, 0.1667, 0.4102], ["C", 0.3333, 0.5, 0.4102], ["C", 0.5, 0.8333, 0.4102], ["C", 0.5, 0.3333, 0.4102], ["C", 0.6667, 0.6667, 0.4102], ["C", 0.8333, 0.0, 0.4102], ["C", 0.6667, 0.1667, 0.4102], ["C", 0.8333, 0.5, 0.4102], ["C", 0.0, 0.8333, 0.4102], ["C", 0.0, 0.3333, 0.4102], ["Si", 0.1667, 0.6667, 0.3746], ["Si", 0.3333, 0.0, 0.3746], ["Si", 0.1667, 0.1667, 0.3746], ["Si", 0.3333, 0.5, 0.3746], ["Si", 0.5, 0.8333, 0.3746], ["Si", 0.5, 0.3333, 0.3746], ["Si", 0.6667, 0.6667, 0.3746], ["Si", 0.8333, 0.0, 0.3746], ["Si", 0.6667, 0.1667, 0.3746], ["Si", 0.8333, 0.5, 0.3746], ["Si", 0.0, 0.8333, 0.3746], ["Si", 0.0, 0.3333, 0.3746], ["C", 1.0, 0.5, 0.3628], ["C", 0.1667, 0.8333, 0.3628], ["C", 0.0, 0.0, 0.3628], ["C", 0.1667, 0.3333, 0.3628], ["C", 0.3333, 0.6667, 0.3628], ["C", 0.3333, 0.1667, 0.3628], ["C", 0.5, 0.5, 0.3628], ["C", 0.6667, 0.8333, 0.3628], ["C", 0.5, 1.0, 0.3628], ["C", 0.6667, 0.3333, 0.3628], ["C", 0.8333, 0.6667, 0.3628], ["C", 0.8333, 0.1667, 0.3628], ["Si", 1.0, 0.5, 0.3271], ["Si", 0.1667, 0.8333, 0.3271], ["Si", 0.0, 0.0, 0.3271], ["Si", 0.1667, 0.3333, 0.3271], ["Si", 0.3333, 0.6667, 0.3271], ["Si", 0.3333, 0.1667, 0.3271], ["Si", 0.5, 0.5, 0.3271], ["Si", 0.6667, 0.8333, 0.3271], ["Si", 0.5, 1.0, 0.3271], ["Si", 0.6667, 0.3333, 0.3271], ["Si", 0.8333, 0.6667, 0.3271], ["Si", 0.8333, 0.1667, 0.3271], ["C", 0.1667, 0.6667, 0.3152], ["C", 0.3333, 0.0, 0.3152], ["C", 0.1667, 0.1667, 0.3152], ["C", 0.3333, 0.5, 0.3152], ["C", 0.5, 0.8333, 0.3152], ["C", 0.5, 0.3333, 0.3152], ["C", 0.6667, 0.6667, 0.3152], ["C", 0.8333, 0.0, 0.3152], ["C", 0.6667, 0.1667, 0.3152], ["C", 0.8333, 0.5, 0.3152], ["C", 0.0, 0.8333, 0.3152], ["C", 0.0, 0.3333, 0.3152], ["H", 0.1667, 0.6667, 0.295], ["H", 0.3333, 0.0, 0.295], ["H", 0.1667, 0.1667, 0.295], ["H", 0.3333, 0.5, 0.295], ["H", 0.5, 0.8333, 0.295], ["H", 0.5, 0.3333, 0.295], ["H", 0.6667, 0.6667, 0.295], ["H", 0.8333, 0.0, 0.295], ["H", 0.6667, 0.1667, 0.295], ["H", 0.8333, 0.5, 0.295], ["H", 0.0, 0.8333, 0.295], ["H", 0.0, 0.3333, 0.295], ["Si", 0.9958, 0.4989, 0.9983], ["Si", 0.1774, 0.8322, 0.9973], ["Si", 0.9924, 0.0029, 0.9962], ["Si", 0.1676, 0.3365, 0.9996], ["Si", 0.3517, 0.6657, 0.0028], ["Si", 0.3299, 0.1698, 0.9982], ["Si", 0.497, 0.5215, 0.0014], ["Si", 0.6464, 0.8146, 0.001], ["Si", 0.4993, 0.0058, 0.0108], ["Si", 0.6619, 0.3376, 0.9983], ["Si", 0.8295, 0.6658, 0.9979], ["Si", 0.825, 0.1617, 0.9983], ["C", 0.1729, 0.6644, 0.0101], ["C", 0.331, 0.0033, 0.0121], ["C", 0.1617, 0.1653, 0.0106], ["C", 0.3277, 0.4954, 0.015], ["C", 0.4996, 0.84, 0.0145], ["C", 0.4961, 0.3414, 0.0097], ["C", 0.6706, 0.6677, 0.0136], ["C", 0.8219, 0.9923, 0.0101], ["C", 0.6665, 0.1728, 0.0124], ["C", 0.8311, 0.5008, 0.0111], ["C", 0.0041, 0.8347, 0.0083], ["C", 0.9948, 0.3298, 0.0103], ["Si", 0.1671, 0.6655, 0.0468], ["Si", 0.3307, 0.0003, 0.0484], ["Si", 0.1655, 0.1663, 0.0466], ["Si", 0.3318, 0.4982, 0.0491], ["Si", 0.5003, 0.8335, 0.0497], ["Si", 0.4992, 0.336, 0.0465], ["Si", 0.6684, 0.6668, 0.0483], ["Si", 0.8319, 0.9983, 0.0466], ["Si", 0.6688, 0.1696, 0.0484], ["Si", 0.8328, 0.5005, 0.0468], ["Si", 0.0008, 0.8337, 0.0457], ["Si", 0.9992, 0.3325, 0.0466], ["C", 0.1667, 0.5, 0.0593], ["C", 0.3333, 0.8333, 0.0593], ["C", 0.1667, 1.0, 0.0593], ["C", 0.3333, 0.3333, 0.0593], ["C", 0.5, 0.6667, 0.0593], ["C", 0.5, 0.1667, 0.0593], ["C", 0.6667, 0.5, 0.0593], ["C", 0.8333, 0.8333, 0.0593], ["C", 0.6667, 1.0, 0.0593], ["C", 0.8333, 0.3333, 0.0593], ["C", 0.0, 0.6667, 0.0593], ["C", 0.0, 0.1667, 0.0593], ["Si", 0.1667, 0.5, 0.095], ["Si", 0.3333, 0.8333, 0.095], ["Si", 0.1667, 1.0, 0.095], ["Si", 0.3333, 0.3333, 0.095], ["Si", 0.5, 0.6667, 0.095], ["Si", 0.5, 0.1667, 0.095], ["Si", 0.6667, 0.5, 0.095], ["Si", 0.8333, 0.8333, 0.095], ["Si", 0.6667, 1.0, 0.095], ["Si", 0.8333, 0.3333, 0.095], ["Si", 0.0, 0.6667, 0.095], ["Si", 0.0, 0.1667, 0.095], ["C", 0.1667, 0.6667, 0.1069], ["C", 0.3333, 0.0, 0.1069], ["C", 0.1667, 0.1667, 0.1069], ["C", 0.3333, 0.5, 0.1069], ["C", 0.5, 0.8333, 0.1069], ["C", 0.5, 0.3333, 0.1069], ["C", 0.6667, 0.6667, 0.1069], ["C", 0.8333, 0.0, 0.1069], ["C", 0.6667, 0.1667, 0.1069], ["C", 0.8333, 0.5, 0.1069], ["C", 0.0, 0.8333, 0.1069], ["C", 0.0, 0.3333, 0.1069], ["Si", 0.1667, 0.6667, 0.1426], ["Si", 0.3333, 0.0, 0.1426], ["Si", 0.1667, 0.1667, 0.1426], ["Si", 0.3333, 0.5, 0.1426], ["Si", 0.5, 0.8333, 0.1426], ["Si", 0.5, 0.3333, 0.1426], ["Si", 0.6667, 0.6667, 0.1426], ["Si", 0.8333, 0.0, 0.1426], ["Si", 0.6667, 0.1667, 0.1426], ["Si", 0.8333, 0.5, 0.1426], ["Si", 0.0, 0.8333, 0.1426], ["Si", 0.0, 0.3333, 0.1426], ["C", 1.0, 0.5, 0.1543], ["C", 0.1667, 0.8333, 0.1543], ["C", 0.0, 0.0, 0.1543], ["C", 0.1667, 0.3333, 0.1543], ["C", 0.3333, 0.6667, 0.1543], ["C", 0.3333, 0.1667, 0.1543], ["C", 0.5, 0.5, 0.1543], ["C", 0.6667, 0.8333, 0.1543], ["C", 0.5, 1.0, 0.1543], ["C", 0.6667, 0.3333, 0.1543], ["C", 0.8333, 0.6667, 0.1543], ["C", 0.8333, 0.1667, 0.1543], ["Si", 1.0, 0.5, 0.1901], ["Si", 0.1667, 0.8333, 0.1901], ["Si", 0.0, 0.0, 0.1901], ["Si", 0.1667, 0.3333, 0.1901], ["Si", 0.3333, 0.6667, 0.1901], ["Si", 0.3333, 0.1667, 0.1901], ["Si", 0.5, 0.5, 0.1901], ["Si", 0.6667, 0.8333, 0.1901], ["Si", 0.5, 1.0, 0.1901], ["Si", 0.6667, 0.3333, 0.1901], ["Si", 0.8333, 0.6667, 0.1901], ["Si", 0.8333, 0.1667, 0.1901], ["C", 0.1667, 0.6667, 0.202], ["C", 0.3333, 0.0, 0.202], ["C", 0.1667, 0.1667, 0.202], ["C", 0.3333, 0.5, 0.202], ["C", 0.5, 0.8333, 0.202], ["C", 0.5, 0.3333, 0.202], ["C", 0.6667, 0.6667, 0.202], ["C", 0.8333, 0.0, 0.202], ["C", 0.6667, 0.1667, 0.202], ["C", 0.8333, 0.5, 0.202], ["C", 0.0, 0.8333, 0.202], ["C", 0.0, 0.3333, 0.202], ["H", 0.1667, 0.6667, 0.2222], ["H", 0.3333, 0.0, 0.2222], ["H", 0.1667, 0.1667, 0.2222], ["H", 0.3333, 0.5, 0.2222], ["H", 0.5, 0.8333, 0.2222], ["H", 0.5, 0.3333, 0.2222], ["H", 0.6667, 0.6667, 0.2222], ["H", 0.8333, 0.0, 0.2222], ["H", 0.6667, 0.1667, 0.2222], ["H", 0.8333, 0.5, 0.2222], ["H", 0.0, 0.8333, 0.2222], ["H", 0.0, 0.3333, 0.2222], ["O", 0.0681, 0.9371, 0.6597], ["O", 0.2043, 0.1337, 0.8057], ["Ba", 0.8956, 0.0395, 0.8531], ["Ba", 0.9543, 0.1073, 0.6387], ["O", 0.4023, 0.5329, 0.8284], ["Ba", 0.2367, 0.7123, 0.7565], ["O", 0.2052, 0.3728, 0.9701], ["O", 0.9153, 0.7043, 0.8497], ["O", 0.2765, 0.5589, 0.7234], ["N", 0.4631, 0.7418, 0.7823], ["O", 0.4516, 0.445, 0.6717], ["Nb", 0.5961, 0.4309, 0.6887], ["O", 0.2832, 0.9127, 0.6255], ["O", 0.006, 0.5034, 0.5518], ["Ba", 0.5255, 0.5987, 0.7418], ["O", 0.9905, 0.5088, 0.9681], ["O", 0.8004, 0.1318, 0.5486], ["O", 0.5465, 0.2947, 0.605], ["O", 0.9798, 0.6841, 0.6204], ["O", 0.3268, 0.1944, 0.8678], ["Ba", 0.3688, 0.2025, 0.6387], ["Ba", 0.3002, 0.477, 0.8724], ["O", 0.4616, 0.4081, 0.9083], ["Ba", 0.8199, 0.9697, 0.769], ["Ba", 0.5167, 0.9206, 0.8817], ["O", 0.4102, 0.1374, 0.7757], ["O", 0.9839, 0.2713, 0.9266], ["O", 0.9548, 0.0006, 0.9133], ["Ba", 0.5606, 0.0107, 0.811], ["O", 0.5353, 0.1682, 0.9065], ["Ba", 0.6102, 0.6893, 0.9274], ["O", 0.8797, 0.1899, 0.8012], ["O", 0.5222, 0.5166, 0.5489], ["O", 0.6485, 0.3127, 0.9685], ["O", 0.6443, 0.3135, 0.5497], ["Ba", 0.6309, 0.1215, 0.5893], ["Ba", 0.9868, 0.8107, 0.7088], ["O", 0.2037, 0.3385, 0.5475], ["O", 0.2228, 0.9467, 0.7404], ["Nb", 0.4938, 0.2899, 0.8864], ["Ba", 0.8608, 0.3628, 0.844], ["O", 0.7132, 0.1046, 0.8532], ["Ba", 0.8606, 0.6351, 0.7817], ["Ba", 0.0417, 0.3112, 0.7255], ["O", 0.8321, 0.6935, 0.5502], ["N", 0.0025, 0.4639, 0.7684], ["Ba", 0.2273, 0.2319, 0.9348], ["Nb", 0.8308, 0.296, 0.778], ["Ba", 0.1711, 0.9299, 0.8381], ["Nb", 0.5414, 0.6774, 0.8064], ["Nb", 0.1145, 0.8081, 0.6441], ["Nb", 0.8798, 0.0775, 0.9374], ["Ba", 0.2736, 0.5532, 0.6766], ["Ba", 0.8165, 0.3933, 0.9327], ["Ba", 0.0094, 0.2563, 0.5785], ["O", 0.3776, 0.9068, 0.8433], ["Ba", 0.4764, 0.3163, 0.8155], ["N", 0.9744, 0.02, 0.9645], ["Ba", 0.7913, 0.4946, 0.5842], ["N", 0.4934, 0.6718, 0.9794], ["O", 0.5946, 0.268, 0.6768], ["O", 0.807, 0.9566, 0.6005], ["O", 0.2182, 0.8353, 0.9674], ["O", 0.1666, 0.8573, 0.5494], ["O", 0.8118, 0.76, 0.744], ["O", 0.8671, 0.3056, 0.6133], ["O", 0.487, 0.9821, 0.5497], ["O", 0.3303, 0.15, 0.9682], ["Ba", 0.2247, 0.7149, 0.5777], ["O", 0.7819, 0.5848, 0.6845], ["O", 0.8012, 0.6597, 0.9678], ["O", 0.0685, 0.3218, 0.8488], ["O", 0.5475, 0.3903, 0.7227], ["O", 0.0993, 0.1243, 0.7571], ["O", 0.8378, 0.621, 0.9052], ["O", 0.1639, 0.1703, 0.6092], ["O", 0.6809, 0.968, 0.9284], ["O", 0.1127, 0.8586, 0.7889], ["Nb", 0.767, 0.6248, 0.8729], ["O", 0.3764, 0.667, 0.908], ["Ba", 0.384, 0.2709, 0.5689], ["Ba", 0.5098, 0.1363, 0.7312], ["N", 0.643, 0.4198, 0.8637], ["O", 0.3685, 0.6767, 0.5483], ["O", 0.7933, 0.1484, 0.9683], ["Ba", 0.0062, 0.8229, 0.9393], ["Ba", 0.6737, 0.8267, 0.5635], ["Ba", 0.2294, 0.5932, 0.9458], ["O", 0.0332, 0.3319, 0.6769], ["O", 0.6752, 0.731, 0.8767], ["O", 0.5911, 0.5566, 0.7879], ["N", 0.7521, 0.1675, 0.7503], ["Ba", 0.5053, 0.0507, 0.9505], ["O", 0.9931, 0.0184, 0.5478], ["Nb", 0.2052, 0.0404, 0.7719], ["O", 0.1246, 0.693, 0.6695], ["Ba", 0.1552, 0.3467, 0.8031], ["Ba", 0.8754, 0.4185, 0.6541], ["Ba", 0.0267, 0.9169, 0.5865], ["O", 0.7185, 0.3516, 0.7995], ["O", 0.7089, 0.8504, 0.8167]]}, "structure_after_r2scan": {"lattice_angstrom": [[9.228, 5.328, 0.0], [-9.228, 5.328, 0.0], [0.0, 0.0, 52.988]], "sites_fractional": [["Si", 0.0019, 0.4999, 0.5205], ["Si", 0.1657, 0.8357, 0.5188], ["Si", 0.0008, 0.0002, 0.5178], ["Si", 0.1739, 0.3377, 0.5182], ["Si", 0.3406, 0.6663, 0.518], ["Si", 0.3332, 0.1659, 0.5091], ["Si", 0.501, 0.5047, 0.5186], ["Si", 0.6675, 0.835, 0.5074], ["Si", 0.5018, 0.001, 0.5192], ["Si", 0.6658, 0.3295, 0.5193], ["Si", 0.837, 0.6717, 0.5197], ["Si", 0.8273, 0.1625, 0.5189], ["C", 0.1698, 0.6682, 0.5072], ["C", 0.3347, 0.999, 0.5055], ["C", 0.1661, 0.1667, 0.5048], ["C", 0.3365, 0.5015, 0.5048], ["C", 0.5007, 0.8362, 0.5046], ["C", 0.5012, 0.3356, 0.5059], ["C", 0.6688, 0.6672, 0.5051], ["C", 0.8358, 0.002, 0.5046], ["C", 0.6654, 0.166, 0.5057], ["C", 0.8334, 0.5008, 0.5076], ["C", 0.0009, 0.8344, 0.5057], ["C", 0.0, 0.3314, 0.5073], ["Si", 0.1661, 0.6658, 0.471], ["Si", 0.3337, 0.999, 0.4693], ["Si", 0.1658, 0.1665, 0.4691], ["Si", 0.3333, 0.5002, 0.47], ["Si", 0.499, 0.8341, 0.4689], ["Si", 0.5008, 0.3345, 0.4695], ["Si", 0.6669, 0.6654, 0.4691], ["Si", 0.8348, 0.0015, 0.4689], ["Si", 0.6669, 0.1671, 0.4704], ["Si", 0.8344, 0.5002, 0.4712], ["Si", 1.0, 0.8326, 0.4703], ["Si", 0.9997, 0.3339, 0.4711], ["C", 0.1667, 0.5, 0.4579], ["C", 0.3333, 0.8333, 0.4579], ["C", 0.1667, 1.0, 0.4579], ["C", 0.3333, 0.3333, 0.4579], ["C", 0.5, 0.6667, 0.4579], ["C", 0.5, 0.1667, 0.4579], ["C", 0.6667, 0.5, 0.4579], ["C", 0.8333, 0.8333, 0.4579], ["C", 0.6667, 1.0, 0.4579], ["C", 0.8333, 0.3333, 0.4579], ["C", 0.0, 0.6667, 0.4579], ["C", 0.0, 0.1667, 0.4579], ["Si", 0.1667, 0.5, 0.4221], ["Si", 0.3333, 0.8333, 0.4221], ["Si", 0.1667, 1.0, 0.4221], ["Si", 0.3333, 0.3333, 0.4221], ["Si", 0.5, 0.6667, 0.4221], ["Si", 0.5, 0.1667, 0.4221], ["Si", 0.6667, 0.5, 0.4221], ["Si", 0.8333, 0.8333, 0.4221], ["Si", 0.6667, 1.0, 0.4221], ["Si", 0.8333, 0.3333, 0.4221], ["Si", 0.0, 0.6667, 0.4221], ["Si", 0.0, 0.1667, 0.4221], ["C", 0.1667, 0.6667, 0.4102], ["C", 0.3333, 0.0, 0.4102], ["C", 0.1667, 0.1667, 0.4102], ["C", 0.3333, 0.5, 0.4102], ["C", 0.5, 0.8333, 0.4102], ["C", 0.5, 0.3333, 0.4102], ["C", 0.6667, 0.6667, 0.4102], ["C", 0.8333, 0.0, 0.4102], ["C", 0.6667, 0.1667, 0.4102], ["C", 0.8333, 0.5, 0.4102], ["C", 0.0, 0.8333, 0.4102], ["C", 0.0, 0.3333, 0.4102], ["Si", 0.1667, 0.6667, 0.3746], ["Si", 0.3333, 0.0, 0.3746], ["Si", 0.1667, 0.1667, 0.3746], ["Si", 0.3333, 0.5, 0.3746], ["Si", 0.5, 0.8333, 0.3746], ["Si", 0.5, 0.3333, 0.3746], ["Si", 0.6667, 0.6667, 0.3746], ["Si", 0.8333, 0.0, 0.3746], ["Si", 0.6667, 0.1667, 0.3746], ["Si", 0.8333, 0.5, 0.3746], ["Si", 0.0, 0.8333, 0.3746], ["Si", 0.0, 0.3333, 0.3746], ["C", 1.0, 0.5, 0.3628], ["C", 0.1667, 0.8333, 0.3628], ["C", 0.0, 0.0, 0.3628], ["C", 0.1667, 0.3333, 0.3628], ["C", 0.3333, 0.6667, 0.3628], ["C", 0.3333, 0.1667, 0.3628], ["C", 0.5, 0.5, 0.3628], ["C", 0.6667, 0.8333, 0.3628], ["C", 0.5, 1.0, 0.3628], ["C", 0.6667, 0.3333, 0.3628], ["C", 0.8333, 0.6667, 0.3628], ["C", 0.8333, 0.1667, 0.3628], ["Si", 1.0, 0.5, 0.3271], ["Si", 0.1667, 0.8333, 0.3271], ["Si", 0.0, 0.0, 0.3271], ["Si", 0.1667, 0.3333, 0.3271], ["Si", 0.3333, 0.6667, 0.3271], ["Si", 0.3333, 0.1667, 0.3271], ["Si", 0.5, 0.5, 0.3271], ["Si", 0.6667, 0.8333, 0.3271], ["Si", 0.5, 1.0, 0.3271], ["Si", 0.6667, 0.3333, 0.3271], ["Si", 0.8333, 0.6667, 0.3271], ["Si", 0.8333, 0.1667, 0.3271], ["C", 0.1667, 0.6667, 0.3152], ["C", 0.3333, 0.0, 0.3152], ["C", 0.1667, 0.1667, 0.3152], ["C", 0.3333, 0.5, 0.3152], ["C", 0.5, 0.8333, 0.3152], ["C", 0.5, 0.3333, 0.3152], ["C", 0.6667, 0.6667, 0.3152], ["C", 0.8333, 0.0, 0.3152], ["C", 0.6667, 0.1667, 0.3152], ["C", 0.8333, 0.5, 0.3152], ["C", 0.0, 0.8333, 0.3152], ["C", 0.0, 0.3333, 0.3152], ["H", 0.1667, 0.6667, 0.295], ["H", 0.3333, 0.0, 0.295], ["H", 0.1667, 0.1667, 0.295], ["H", 0.3333, 0.5, 0.295], ["H", 0.5, 0.8333, 0.295], ["H", 0.5, 0.3333, 0.295], ["H", 0.6667, 0.6667, 0.295], ["H", 0.8333, 0.0, 0.295], ["H", 0.6667, 0.1667, 0.295], ["H", 0.8333, 0.5, 0.295], ["H", 0.0, 0.8333, 0.295], ["H", 0.0, 0.3333, 0.295], ["Si", 0.9947, 0.4986, 0.9982], ["Si", 0.1772, 0.8311, 0.9974], ["Si", 0.9932, 0.0022, 0.9963], ["Si", 0.1686, 0.3365, 0.9994], ["Si", 0.351, 0.6645, 0.003], ["Si", 0.3294, 0.1689, 0.998], ["Si", 0.4973, 0.5209, 0.0016], ["Si", 0.6468, 0.8138, 0.0013], ["Si", 0.4994, 0.0052, 0.0101], ["Si", 0.6611, 0.3361, 0.9984], ["Si", 0.8279, 0.6648, 0.9981], ["Si", 0.8256, 0.1611, 0.9982], ["C", 0.1716, 0.6632, 0.0101], ["C", 0.3311, 0.0027, 0.012], ["C", 0.1621, 0.1654, 0.0106], ["C", 0.3271, 0.4943, 0.0151], ["C", 0.4995, 0.8398, 0.0144], ["C", 0.4957, 0.3403, 0.0097], ["C", 0.6708, 0.6673, 0.014], ["C", 0.823, 0.9924, 0.0101], ["C", 0.6667, 0.1718, 0.0123], ["C", 0.8302, 0.4999, 0.011], ["C", 0.0037, 0.8337, 0.0081], ["C", 0.9955, 0.3301, 0.0101], ["Si", 0.1671, 0.665, 0.0467], ["Si", 0.331, 0.0003, 0.0482], ["Si", 0.1655, 0.1665, 0.0464], ["Si", 0.3314, 0.4979, 0.049], ["Si", 0.5003, 0.8336, 0.0496], ["Si", 0.4991, 0.3362, 0.0465], ["Si", 0.6686, 0.6667, 0.0484], ["Si", 0.8318, 0.9979, 0.0465], ["Si", 0.6685, 0.1691, 0.0483], ["Si", 0.8324, 0.5002, 0.0466], ["Si", 0.0008, 0.8334, 0.0456], ["Si", 0.9992, 0.3323, 0.0464], ["C", 0.1667, 0.5, 0.0593], ["C", 0.3333, 0.8333, 0.0593], ["C", 0.1667, 1.0, 0.0593], ["C", 0.3333, 0.3333, 0.0593], ["C", 0.5, 0.6667, 0.0593], ["C", 0.5, 0.1667, 0.0593], ["C", 0.6667, 0.5, 0.0593], ["C", 0.8333, 0.8333, 0.0593], ["C", 0.6667, 1.0, 0.0593], ["C", 0.8333, 0.3333, 0.0593], ["C", 0.0, 0.6667, 0.0593], ["C", 0.0, 0.1667, 0.0593], ["Si", 0.1667, 0.5, 0.095], ["Si", 0.3333, 0.8333, 0.095], ["Si", 0.1667, 1.0, 0.095], ["Si", 0.3333, 0.3333, 0.095], ["Si", 0.5, 0.6667, 0.095], ["Si", 0.5, 0.1667, 0.095], ["Si", 0.6667, 0.5, 0.095], ["Si", 0.8333, 0.8333, 0.095], ["Si", 0.6667, 1.0, 0.095], ["Si", 0.8333, 0.3333, 0.095], ["Si", 0.0, 0.6667, 0.095], ["Si", 0.0, 0.1667, 0.095], ["C", 0.1667, 0.6667, 0.1069], ["C", 0.3333, 0.0, 0.1069], ["C", 0.1667, 0.1667, 0.1069], ["C", 0.3333, 0.5, 0.1069], ["C", 0.5, 0.8333, 0.1069], ["C", 0.5, 0.3333, 0.1069], ["C", 0.6667, 0.6667, 0.1069], ["C", 0.8333, 0.0, 0.1069], ["C", 0.6667, 0.1667, 0.1069], ["C", 0.8333, 0.5, 0.1069], ["C", 0.0, 0.8333, 0.1069], ["C", 0.0, 0.3333, 0.1069], ["Si", 0.1667, 0.6667, 0.1426], ["Si", 0.3333, 0.0, 0.1426], ["Si", 0.1667, 0.1667, 0.1426], ["Si", 0.3333, 0.5, 0.1426], ["Si", 0.5, 0.8333, 0.1426], ["Si", 0.5, 0.3333, 0.1426], ["Si", 0.6667, 0.6667, 0.1426], ["Si", 0.8333, 0.0, 0.1426], ["Si", 0.6667, 0.1667, 0.1426], ["Si", 0.8333, 0.5, 0.1426], ["Si", 0.0, 0.8333, 0.1426], ["Si", 0.0, 0.3333, 0.1426], ["C", 1.0, 0.5, 0.1543], ["C", 0.1667, 0.8333, 0.1543], ["C", 0.0, 0.0, 0.1543], ["C", 0.1667, 0.3333, 0.1543], ["C", 0.3333, 0.6667, 0.1543], ["C", 0.3333, 0.1667, 0.1543], ["C", 0.5, 0.5, 0.1543], ["C", 0.6667, 0.8333, 0.1543], ["C", 0.5, 1.0, 0.1543], ["C", 0.6667, 0.3333, 0.1543], ["C", 0.8333, 0.6667, 0.1543], ["C", 0.8333, 0.1667, 0.1543], ["Si", 1.0, 0.5, 0.1901], ["Si", 0.1667, 0.8333, 0.1901], ["Si", 0.0, 0.0, 0.1901], ["Si", 0.1667, 0.3333, 0.1901], ["Si", 0.3333, 0.6667, 0.1901], ["Si", 0.3333, 0.1667, 0.1901], ["Si", 0.5, 0.5, 0.1901], ["Si", 0.6667, 0.8333, 0.1901], ["Si", 0.5, 1.0, 0.1901], ["Si", 0.6667, 0.3333, 0.1901], ["Si", 0.8333, 0.6667, 0.1901], ["Si", 0.8333, 0.1667, 0.1901], ["C", 0.1667, 0.6667, 0.202], ["C", 0.3333, 0.0, 0.202], ["C", 0.1667, 0.1667, 0.202], ["C", 0.3333, 0.5, 0.202], ["C", 0.5, 0.8333, 0.202], ["C", 0.5, 0.3333, 0.202], ["C", 0.6667, 0.6667, 0.202], ["C", 0.8333, 0.0, 0.202], ["C", 0.6667, 0.1667, 0.202], ["C", 0.8333, 0.5, 0.202], ["C", 0.0, 0.8333, 0.202], ["C", 0.0, 0.3333, 0.202], ["H", 0.1667, 0.6667, 0.2222], ["H", 0.3333, 0.0, 0.2222], ["H", 0.1667, 0.1667, 0.2222], ["H", 0.3333, 0.5, 0.2222], ["H", 0.5, 0.8333, 0.2222], ["H", 0.5, 0.3333, 0.2222], ["H", 0.6667, 0.6667, 0.2222], ["H", 0.8333, 0.0, 0.2222], ["H", 0.6667, 0.1667, 0.2222], ["H", 0.8333, 0.5, 0.2222], ["H", 0.0, 0.8333, 0.2222], ["H", 0.0, 0.3333, 0.2222], ["O", 0.1086, 0.9263, 0.6586], ["O", 0.2244, 0.0957, 0.8014], ["Ba", 0.907, 0.0087, 0.8556], ["Ba", 0.9752, 0.077, 0.6404], ["O", 0.4306, 0.4914, 0.826], ["Ba", 0.2586, 0.6718, 0.7562], ["O", 0.2086, 0.373, 0.9698], ["O", 0.9417, 0.7259, 0.8582], ["O", 0.2985, 0.5272, 0.7217], ["N", 0.49, 0.7037, 0.7808], ["O", 0.5018, 0.4418, 0.6756], ["Nb", 0.6444, 0.4125, 0.6899], ["O", 0.322, 0.9122, 0.6223], ["O", 0.0066, 0.5019, 0.5512], ["Ba", 0.5444, 0.5652, 0.7395], ["O", 0.9893, 0.5097, 0.9679], ["O", 0.802, 0.1301, 0.5487], ["O", 0.5484, 0.2934, 0.6041], ["O", 0.0189, 0.684, 0.6179], ["O", 0.3667, 0.1554, 0.8602], ["Ba", 0.3902, 0.1982, 0.6397], ["Ba", 0.3288, 0.5059, 0.8689], ["O", 0.4367, 0.3838, 0.901], ["Ba", 0.8524, 0.9308, 0.7691], ["Ba", 0.5209, 0.9186, 0.8823], ["O", 0.4315, 0.0859, 0.7744], ["O", 0.9812, 0.2615, 0.9267], ["O", 0.9509, 0.9911, 0.913], ["Ba", 0.5794, 0.9643, 0.8107], ["O", 0.5387, 0.1656, 0.9072], ["Ba", 0.6077, 0.6775, 0.9282], ["O", 0.9011, 0.1486, 0.8014], ["O", 0.5222, 0.5144, 0.5486], ["O", 0.6451, 0.3093, 0.9685], ["O", 0.6444, 0.3116, 0.5494], ["Ba", 0.626, 0.1128, 0.5888], ["Ba", 0.0245, 0.8094, 0.707], ["O", 0.2005, 0.3374, 0.5477], ["O", 0.2514, 0.9044, 0.7378], ["Nb", 0.5025, 0.2754, 0.8833], ["Ba", 0.8769, 0.3354, 0.8427], ["O", 0.7228, 0.0797, 0.8529], ["Ba", 0.8757, 0.5845, 0.7722], ["Ba", 0.0638, 0.2722, 0.7238], ["O", 0.8334, 0.6917, 0.5498], ["N", 0.0332, 0.4156, 0.7672], ["Ba", 0.2277, 0.2327, 0.9339], ["Nb", 0.8579, 0.2529, 0.7771], ["Ba", 0.1876, 0.8893, 0.8342], ["Nb", 0.57, 0.6405, 0.8049], ["Nb", 0.1572, 0.8021, 0.6414], ["Nb", 0.878, 0.0687, 0.9378], ["Ba", 0.3048, 0.5272, 0.6754], ["Ba", 0.8134, 0.3802, 0.933], ["Ba", 0.0079, 0.2376, 0.5795], ["O", 0.3806, 0.8375, 0.8421], ["Ba", 0.5021, 0.2801, 0.8123], ["N", 0.9768, 0.018, 0.9645], ["Ba", 0.7993, 0.488, 0.5836], ["N", 0.4934, 0.6708, 0.9801], ["O", 0.6294, 0.2493, 0.6754], ["O", 0.8192, 0.9412, 0.6012], ["O", 0.2206, 0.8344, 0.9676], ["O", 0.1688, 0.8532, 0.549], ["O", 0.8282, 0.7315, 0.739], ["O", 0.8687, 0.3087, 0.6098], ["O", 0.4863, 0.9813, 0.5492], ["O", 0.3283, 0.1485, 0.9678], ["Ba", 0.2256, 0.7046, 0.5767], ["O", 0.8319, 0.5612, 0.6842], ["O", 0.7962, 0.6604, 0.9681], ["O", 0.09, 0.3038, 0.8497], ["O", 0.6035, 0.3674, 0.7241], ["O", 0.1255, 0.0774, 0.7514], ["O", 0.8197, 0.6086, 0.9096], ["O", 0.1782, 0.1587, 0.6096], ["O", 0.6785, 0.9566, 0.9294], ["O", 0.116, 0.8144, 0.7852], ["Nb", 0.773, 0.6157, 0.8758], ["O", 0.3778, 0.6691, 0.9087], ["Ba", 0.3845, 0.2674, 0.5688], ["Ba", 0.5415, 0.1004, 0.7305], ["N", 0.671, 0.4118, 0.8644], ["O", 0.3758, 0.6763, 0.5476], ["O", 0.793, 0.1449, 0.9681], ["Ba", 0.0069, 0.8172, 0.9402], ["Ba", 0.674, 0.8125, 0.5642], ["Ba", 0.2268, 0.5912, 0.9457], ["O", 0.0644, 0.3022, 0.6736], ["O", 0.664, 0.7063, 0.8771], ["O", 0.626, 0.5277, 0.7854], ["N", 0.7833, 0.1238, 0.7494], ["Ba", 0.5006, 0.0462, 0.951], ["O", 0.9961, 0.0154, 0.5477], ["Nb", 0.2267, 0.9979, 0.769], ["O", 0.1748, 0.6803, 0.6642], ["Ba", 0.1771, 0.3108, 0.8044], ["Ba", 0.9135, 0.4082, 0.6522], ["Ba", 0.0332, 0.9063, 0.5854], ["O", 0.746, 0.3169, 0.7967], ["O", 0.7283, 0.8138, 0.8173]]}, "definitions": "The barrier for holes is the channel's valence edge less the insulator's, and that for electrons is the insulator's conduction edge less the channel's. By our own rule, the glass's valence edge passes over one filled level for every 20 anions, which in oxides usually puts it 0.2 to 0.7 eV under the highest, and with nitrogen can put it further. Its conduction edge passes over up to as many empty levels that are spread over fewer than ten atoms.", "run_times": ["r²SCAN and HSE06 on the channel's crystal (8 atoms): 8 s on 16 vCPUs (Intel Xeon).", "melt, quench and vibrations of the glass with PET-MAD, 6 runs (90 atoms): 1,623 to 1,801 s each on 4 vCPUs (AMD EPYC).", "r²SCAN relaxation of the glass in the DFT code, 6 runs (90 atoms): 170 to 760 s each on 16 vCPUs (AMD EPYC, Intel Xeon).", "levels of the glass in the DFT code, once with HSE06 and twice with dielectric-dependent PBE0, 6 runs (90 atoms): 284 to 591 s each on 16 vCPUs (AMD EPYC, Intel Xeon).", "melt and quench of the insulator on the channel with PET-MAD, 10 runs (269 atoms): 977 to 3,625 s each on 16 vCPUs (AMD EPYC).", "r²SCAN relaxation of the stack in the DFT code, 10 runs (365 atoms): 337 to 816 s each on 16 vCPUs (AMD EPYC, Intel Xeon)."]}